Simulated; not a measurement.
{"formula": "Mg2GaTaN4", "space_group": "Pmn2_1", "property": "elastic stiffness", "method": {"name": "r²SCAN, from the stresses under strains of about 1% with the atoms relaxed, at 0 K", "program": "dft", "known_error": "In our tests of r²SCAN on semiconductors and insulators without moments, the bulk modulus was typically 6% from the measured one (167 crystals), and the shear modulus 4%, mostly too high (57)."}, "notes": ["The constants are the independent ones, in Voigt's notation, with x along a and y in the plane of a and b.", "The first three moduli are a polycrystal's, as Hill's means of Reuss's and Voigt's bounds, and they give the sound speeds and the Debye temperature. The hydrostatic bulk modulus is a single crystal's, in the limit of zero pressure. The minimum conductivity is Cahill's estimate of what vibrations alone would carry in the same solid fully disordered, at high temperature, and isn't the crystal's.", "An elastically stable crystal can still have unstable vibrations.", "The values leave out spin–orbit coupling.", "The remaining notes are on the crystal's structure and ground state.", "The gap in r²SCAN is typically 20 to 30% too narrow, by our tests."], "values": {"bulk_modulus_GPa": 149, "shear_modulus_GPa": 68.7, "young_modulus_GPa": 179, "poisson_ratio": 0.3, "elastically_stable": true, "elastic_constants_GPa": {"C11": 272, "C12": 111, "C13": 104, "C22": 253, "C23": 103, "C33": 197, "C44": 75.5, "C55": 76.1, "C66": 60.3}, "density_g_per_cm3": 5.84, "hydrostatic_bulk_modulus_GPa": 148, "bulk_modulus_bounds_GPa": [148, 151], "shear_modulus_bounds_GPa": [68.0, 69.4], "universal_anisotropy_index": 0.12, "bulk_over_shear_modulus": 2.17, "young_moduli_along_x_y_z_GPa": [201, 185, 140], "linear_compressibilities_along_x_y_z_per_TPa": [1.69, 1.91, 3.18], "longitudinal_sound_speed_km_per_s": 6.42, "transverse_sound_speed_km_per_s": 3.43, "mean_sound_speed_km_per_s": 3.83, "debye_temperature_K": 490, "minimum_lattice_thermal_conductivity_W_per_m_K": 1.4}, "structure": {"cell": {"a": 6.621, "b": 5.839, "c": 5.23}, "sites": [["Mg", "4b", 0.2497, 0.1668, 0], ["Ga", "2a", 0, 0.3329, 0.4935], ["Ta", "2a", 0, 0.6603, 0.9943], ["N", "2a", 0, 0.3493, 0.1199], ["N", "2a", 0, 0.6479, 0.6251], ["N", "4b", 0.2484, 0.8201, 0.096]], "relaxed_in": "r²SCAN", "starting_structure": "a calculated one from the Alexandria database"}, "ground_state": {"method": "r²SCAN", "program": "dft", "energy_above_hull_meV_per_atom": 62, "magnetic_order": "none"}, "run_times": {"this_property": ["r²SCAN relaxation in a fixed cell for the elastic constants, 7 runs (16 atoms, 96 k-points): from 11 s (2 steps) to 25 s (5 steps) on 16 vCPUs (AMD EPYC), summing to 2.1 min."]}}